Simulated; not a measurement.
{"fragment": "N2H4", "formula": "H4N2", "covered_by": "NH*, 10 in the cell, or 9.8 a nm²", "face": "Ru(0001)", "about": "Part of a network of reactions for the thermal atomic layer deposition of Ru on itself. The slab was cut from the crystal at rev-vdW-DF2's lattice (a = 2.711, c = 4.276 Å), and is 6.4 Å thick, with its lowest 50% of atoms held. In rev-vdW-DF2's tests of this slab with Cl, CO and an adatom, a finer k-mesh than the energies' moved an energy of adsorption by up to 0.01 eV (0.5%), a wider cell (where the site was the same) by 0.01 eV (0.6%), and more held layers by 0.07 eV (3.3%), where the percentages are of those energies' mean size.", "method": "Plane-wave PAW DFT in our DFT code. rev-vdW-DF2 made the structures and vibrations, from starts that learned potentials proposed, and r²SCAN+rVV10, optB88-vdW and RPBE are single points on those structures. optB88-vdW is close kin to rev-vdW-DF2, so their agreement shows little. RPBE has no dispersion, so it binds large fragments too weakly, to the slab and to each other. A star marks what is adsorbed. Energies are electronic, with no zero-point energy unless they say so. PET-MAD ran with D3 dispersion. The slab is Ru64, with its lowest 32 atoms held, in a cell of 1.02 nm² by 25 Å, with a dipole correction. Its k-mesh is 2×2 shifted for structures and 3×3 shifted for energies, which are extrapolated from a Gaussian smearing of 0.2 eV. Each energy had a search for lower electronic states. rev-vdW-DF2's also tested for a magnet, and the other methods have spin only where it found one. In a bond or a structure the slab's atoms are marked (s) and the layer's (l), and z is from the slab's highest atom under the layer alone. Atoms count as bonded within 1.22 times the sum of their covalent radii plus 0.1 Å, and hollows of different stacking aren't told apart. Wavenumbers are with the slab held still, so by the reduced mass the stretch of a bond to one of its atoms is too low, by up to about half where that atom is much the lighter. The layer is held still too, so the stretch of a heavy atom's bond to one of its light atoms can be several times too low. The layer's copies are spectators, and whatever the equation names is added to them. Every structure has that same count, which stay whole on the slab but are arranged anew, and its energy is taken against the layer alone, as its own search arranged it, which needn't be the lowest way. What is added can squeeze the spectators into the rest of a small cell, which can cost more than on a wide face at this coverage. Only a metal atom that is added, bare or in a complex, may bond to spectators, and not if one of its ligands is their like. Any other bond to one counts as another species, and so as another step. Whether such a layer would form, or last at a process's temperature, isn't tested here.", "the_layer_alone_in_rev-vdW-DF2": {"copies_by_their_bonds": {"N to 3 Ru": 10}}, "known_errors": ["Against 9 binding energies of H, O and small molecules on Ru, Rh and Ir, derived from measurements, the mean absolute error was 0.33 eV (29% of the mean size) in rev-vdW-DF2, 0.49 (43%) in r²SCAN+rVV10, 0.33 (29%) in optB88-vdW and 0.29 (25%) in RPBE. In rev-vdW-DF2, all of them were too strong. RPBE's error is mostly that of NH₃ and two alkanes, which it binds too weakly or not at all. In rev-vdW-DF2, 7 differences between them of over 0.2 eV (0.61 on average) were 25% off, and 100% had the right sign. So rev-vdW-DF2 missed our pass mark (0.2 eV and 25%, with differences under 50% off and 85% right in sign). Trends between faces are barely tested. No measured case had a halogen, a precursor or a large ligand, or was on Mo or a compound.", "That check is of clean faces. Among spectators only two values were checked, water's binding among O on Ru and CO's barrier to burning among O on Rh (with 0.44 of a layer, against the measured 0.5), and the mean absolute error was 0.18 eV (20% of the mean size) in rev-vdW-DF2, 0.33 (37%) in r²SCAN+rVV10, 0.18 (21%) in optB88-vdW and 0.27 (30%) in RPBE. These are too few for a pass.", "A lower arrangement may exist. A fragment that is no step's reactant has seldom had such a start.", "Of 161 random states and tops on covered faces, a search twice as long from another seed found one lower by over 0.1 eV for 29 (18%), by 1.12 eV at most, and only a higher one for 25. It found one for 1 of the 2 that had none.", "In 14 random cases with no spin in the narrower cells, VASP's r²SCAN+rVV10 gave the saddles' heights over their two ends within 0.008 eV of this program's on average (1.0% of their mean size), and 0.04 eV at worst."], "search": "The learned potential PET-MAD relaxed 56 starts, and then 32 changes to the lowest. Another learned potential relaxed the lowest again. DFT relaxed 5 of the proposed structures.", "reaction": "N2H4(g) → N2H4*", "its_energy_eV": {"covered": {"rev-vdW-DF2": -0.74, "r²SCAN+rVV10": -0.98, "optB88-vdW": -0.76, "RPBE": 0.27, "range": "1.25 eV, 182% of their mean size (0.24 eV without RPBE)", "signs": "differ, but only by RPBE's"}, "clean": {"rev-vdW-DF2": -1.74, "r²SCAN+rVV10": -1.91, "optB88-vdW": -1.68, "RPBE": -0.78}}, "rise_from_the_clean_face_eV": {"rev-vdW-DF2": 1.0, "r²SCAN+rVV10": 0.93, "optB88-vdW": 0.92, "RPBE": 1.05, "range": "0.13 eV, 13% of their mean size (0.08 eV without RPBE)", "signs": "agree"}, "in_rev-vdW-DF2": {"bonded": "N to 1 Ru", "bonded_on_the_clean_face": "N to 1 Ru (×2)", "bonds_to_the_slab_Å": {"N1–Ru(s)": [2.24]}, "own_bonds_Å": {"N1–H2": 1.02, "N1–H3": 1.03, "N1–N4": 1.45, "N4–H5": 1.03, "N4–H6": 1.02}, "bader_charge_e": 0.06, "bader_charges_e": {"N1": -0.68, "H2": 0.37, "H3": 0.37, "N4": -0.68, "H5": 0.36, "H6": 0.32}, "work_function_eV": {"the_layer_alone": 2.71, "with_it": 2.48}, "wavenumbers_cm-1": "122 126 156 215 262 352 551 844 1033 1066 1231 1302 1562 1586 3201 3272 3373 3390", "to_the_nearest_spectators_Å": ["H2–N(l) 2.48", "H2–N(l) 2.49", "N4–H(l) 2.49"], "structure_Å": "N1 0.00 0.00 2.02; H2 0.28 -0.96 2.24; H3 0.81 0.62 2.14; N4 -1.12 0.36 2.87; H5 -1.77 0.87 2.25; H6 -0.79 1.01 3.59; Ru(s) -0.13 0.05 -0.21; N(l) -0.12 -3.18 1.22; N(l) 2.47 -1.45 1.14; H(l) -2.66 -1.45 2.15"}, "run_times": ["a search for a fragment's layers with the learned potential PET-MAD (104 atoms): 1,012 s on 16 vCPUs (AMD EPYC).", "anneals by molecular dynamics, and relaxations with a learned potential, and not DFT (84 atoms): 112 s on one shared H100.", "relaxations with a learned potential, and not DFT, 2 runs (84 to 90 atoms): 1 s each on one shared H100.", "rev-vdW-DF2 relaxation of a slab in our DFT code, 10 runs (84 to 90 atoms): 34 to 176 s each on 16 vCPUs (AMD EPYC).", "rev-vdW-DF2 single point on a slab in our DFT code, with a search for lower electronic states, 4 runs (84 to 90 atoms): 19 to 256 s each on 16 vCPUs (AMD EPYC).", "a search for a fragment's poses with the learned potential PET-MAD (70 atoms): 143 s on 16 vCPUs (AMD EPYC).", "a search for a fragment's poses among spectators with the learned potential PET-MAD (90 atoms): 495 s on 16 vCPUs (Intel Xeon).", "r²SCAN+rVV10 single point on a slab in our DFT code, with a search for lower electronic states, 2 runs (84 to 90 atoms): 122 to 136 s each on 16 vCPUs (AMD EPYC).", "optB88-vdW single point on a slab in our DFT code, with a search for lower electronic states, 2 runs (84 to 90 atoms): 39 to 51 s each on 16 vCPUs (AMD EPYC).", "RPBE single point on a slab in our DFT code, with a search for lower electronic states, 2 runs (84 to 90 atoms): 45 to 48 s each on 16 vCPUs (AMD EPYC).", "rev-vdW-DF2 force constants of an adsorbate by finite differences in our DFT code (90 atoms): 1,804 s on 16 vCPUs (Intel Xeon)."]}